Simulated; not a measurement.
{"formula": "LaErS3", "space_group": "Pnma", "property": "Bader charges", "method": {"name": "r²SCAN, with Bader's analysis of the density", "program": "our DFT code", "known_error": "In our tests on ten compounds of lanthanides with 4f in the core, our DFT code's charge on the lanthanide was 0.03 to 0.08 e higher than VASP's, and no other element's differed by more."}, "notes": ["Sites are numbered by element in the order of the structure's list, and are given only where an element's atoms differ by 0.05 e or more.", "A Bader charge is not an oxidation state: in a salt it's usually smaller, and in an alloy it also counts how the atoms share the space.", "Our own script averages the atoms' charges, and gives any maximum of the density on a bond between two like atoms of a non-metal or metalloid to those atoms.", "The remaining notes are on the crystal's structure and ground state.", "Er is calculated as trivalent, with its 4f electrons held in the core, so their moment and levels are left out. Its PAW file is pslibrary's, regenerated with an added f projector that was set by agreement with VASP.", "The gap in r²SCAN is typically 20 to 30% too narrow, by our tests."], "values": {"mean_charges_e": {"La": 1.94, "Er": 1.97, "S": -1.3}, "charges_of_unlike_sites_e": {"La1": 1.97, "La2": 1.93, "La3": 1.92, "S1": -1.29, "S2": -1.27, "S3": -1.28, "S4": -1.31, "S5": -1.33, "S6": -1.32, "S7": -1.34, "S8": -1.3, "S9": -1.3}, "mean_basin_volumes_Å3": {"La": 20.6, "Er": 14.8, "S": 27.6}}, "structure": {"cell": {"a": 16.49, "b": 4.003, "c": 21.485}, "sites": [["La", "4c", 0.158, 0.25, 0.2461], ["La", "4c", 0.1937, 0.25, 0.9205], ["La", "4c", 0.3292, 0.25, 0.087], ["Er", "4c", 0.0654, 0.25, 0.4207], ["Er", "4c", 0.0953, 0.25, 0.7495], ["Er", "4c", 0.4431, 0.25, 0.569], ["S", "4c", 0.0428, 0.25, 0.5523], ["S", "4c", 0.1585, 0.25, 0.0622], ["S", "4c", 0.2086, 0.25, 0.4821], ["S", "4c", 0.2308, 0.25, 0.6785], ["S", "4c", 0.3237, 0.25, 0.315], ["S", "4c", 0.3546, 0.25, 0.8516], ["S", "4c", 0.4411, 0.25, 0.4422], ["S", "4c", 0.4494, 0.25, 0.6928], ["S", "4c", 0.4635, 0.25, 0.1822]], "relaxed_in": "r²SCAN", "starting_structure": "a measured one from the Crystallography Open Database"}, "ground_state": {"method": "r²SCAN", "program": "our DFT code", "energy_above_hull_meV_per_atom": 0, "magnetic_order_without_4f_moments": "none"}, "run_times": {"this_property": ["Our DFT code, r²SCAN single point with Bader charges (60 atoms, 32 k-points): 2.2 min on 16 vCPUs (Intel Xeon)."]}}